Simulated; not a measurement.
{"formula": "Sr2Ag3Zn5", "space_group": "Ibam", "property": "relaxed structure and formation energy", "method": {"name": "r²SCAN", "program": "dft", "known_error": "On alloys and other crystals with few anions or none in our tests, it missed measured formation enthalpies by 0.05 eV per atom and volumes by 1.5% on average. Its competing phases and elements may have used any of our builds. Put on one zero, their energies agreed within 0.13 meV per atom in nine of ten, but about one magnetic run in fifty ended in another state."}, "notes": ["A learned potential took the relaxation's first steps, and DFT finished it. No distortion of lower symmetry was looked for, except any that an order of spins or orbitals brings, so the crystal may be unstable against one.", "The hull is built from a list of measured and predicted phases of these elements, in the same method. Most of those were relaxed by a learned potential and then loosely by DFT, which in a few left the potential's cell as it was.", "In our tests the cohesive energies of 22 transition metals missed by 0.4 eV per atom on average, and a compound carries its elements' errors in proportion.", "The states at the Fermi level are averaged over about 0.1 eV.", "A label such as Ag1 counts that element's sites, in the structure's order.", "The formation energy is relative to fcc Sr (ferromagnetic in r²SCAN, unlike the real metal; the moments lower that metal by about 8 meV per Sr atom), fcc Ag and hcp Zn.", "Our list of phases has no other structure of this formula, so none was compared."], "values": {"formation_energy_eV_per_atom": -0.212, "energy_above_hull_meV_per_atom": 42, "cohesive_energy_eV_per_atom": 2.17, "band_gap_eV": 0.0, "states_at_fermi_level_per_eV_per_atom": 0.43, "unenhanced_sommerfeld_coefficient_mJ_per_K2_per_mol_of_atoms": 1.01, "density_g_per_cm3": 6.46, "volume_Å3_per_atom": 21.24, "magnetic_order": "none", "dimensions_of_bonding": 3, "is_polar": false, "nearest_neighbours_Å": {"Zn–Zn": 2.55, "Ag–Zn": 2.62, "Sr–Zn": 3.35}, "neighbours": {"Sr": "10 Zn at 3.35 to 3.54 Å and 7 Ag at 3.40 to 3.66 Å", "Ag1": "6 Zn (4 at 2.68 and 2 at 2.79 Å), 2 Ag at 3.12 Å and 4 Sr at 3.62 Å [distorted cuboctahedron]", "Ag2": "5 Zn (1 at 2.62, 2 at 2.63 and 2 at 2.67 Å) and 5 Sr at 3.40 to 3.66 Å", "Zn1": "4 Ag at 2.63 Å, 2 Zn at 3.12 Å and 4 Sr at 3.35 Å", "Zn2": "4 Zn (2 at 2.55 and 2 at 3.12 Å), 3 Ag (2 at 2.67 and 1 at 2.79 Å) and 4 Sr (2 at 3.44 and 2 at 3.54 Å)", "Zn3": "2 Zn at 2.55 Å, 3 Ag (1 at 2.62 and 2 at 2.68 Å) and 4 Sr (2 at 3.37 and 2 at 3.39 Å)"}, "lowest_mixture_of_other_formulas": [{"formula": "SrAg2", "space_group": "Imma", "share_of_atoms": 0.45, "formation_energy_eV_per_atom": -0.287, "structure_is_from": "the Materials Project"}, {"formula": "Sr4Zn51", "space_group": "R-3", "share_of_atoms": 0.444, "formation_energy_eV_per_atom": -0.219, "structure_is_from": "the Materials Project"}, {"formula": "SrZn5", "space_group": "Pnma", "share_of_atoms": 0.106, "formation_energy_eV_per_atom": -0.26, "structure_is_from": "the Materials Project"}], "energy_above_that_mixture_meV_per_atom": 42}, "structure": {"cell": {"a": 10.62, "b": 12.822, "c": 6.24}, "sites": [["Sr", "8j", 0.2329, 0.3728, 0], ["Ag", "4a", 0, 0, 0.25], ["Ag", "8j", 0.1071, 0.639, 0], ["Zn", "4b", 0.5, 0, 0.25], ["Zn", "8g", 0, 0.2172, 0.25], ["Zn", "8j", 0.1471, 0.1181, 0]], "relaxed_in": "r²SCAN", "before_relaxation": {"source": "a calculated one from the Alexandria database", "space_group": "Ibam", "cell": {"a": 10.757, "b": 13.078, "c": 6.261}, "sites": [["Sr", "8j", 0.232, 0.3724, 0], ["Ag", "4a", 0, 0, 0.25], ["Ag", "8j", 0.1072, 0.6399, 0], ["Zn", "4b", 0.5, 0, 0.25], ["Zn", "8g", 0, 0.217, 0.25], ["Zn", "8j", 0.1491, 0.1169, 0]]}}, "notes_on_the_results": {"notes": ["No lower state came from starting with parallel spins."]}, "run_times": {"relaxation_and_ground_state": ["The learned potential PET-MAD, first guess at the structure, which DFT may not use (20 atoms): 19 s on 4 vCPUs (Intel Xeon).", "r²SCAN single point, 2 runs (20 atoms): 20 s (96 k-points, light settings) and 24 s (24 k-points, spin-polarised) on 4 vCPUs (Intel Xeon).", "r²SCAN single point, 3 runs (20 atoms): from 14 s to 26 s (both of those: 96 k-points, spin-polarised, light settings) on 16 vCPUs (Intel Xeon), summing to 59 s.", "r²SCAN relaxation, 2 runs (20 atoms): 17 s (96 k-points, 4 steps) and 35 s (256 k-points, 5 steps) on 16 vCPUs (Intel Xeon).", "r²SCAN single point with band energies (20 atoms, 135 k-points, bands at 117 k-points): 44 s on 16 vCPUs (Intel Xeon).", "Together these used 46 vCPU-minutes."]}}